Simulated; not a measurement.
{"series": "HfCp2* → Hf(Cp)* + (Cp)* (Cp is cyclopentadienyl, C5H5), on the clean faces of conductors", "what_changes": "the face", "about": "These values are gathered from the members' own records, and the series may have further members that aren't given here. A pair of members is compared in the methods that have both. The methods disagree on it if two put it in opposite orders, each by more than any stated margin, and it's otherwise too close to tell if one is within that margin. Signs are counted likewise. A percentage is null where the mean size is within the margin. Agreement between methods doesn't show that they're right.", "quantities": [{"quantity": "the reaction's energy, in eV", "methods_and_checks": ["Plane-wave PAW DFT. rev-vdW-DF2 made the structures and vibrations, from starts that learned potentials proposed, and r²SCAN+rVV10, optB88-vdW and RPBE are single points on those structures. optB88-vdW is close kin to rev-vdW-DF2, so their agreement shows little, and RPBE has no dispersion, so it binds large fragments too weakly. A star marks what is adsorbed. Each fragment is alone in its cell on a clean face, where a film that grows is crowded and rough. Energies are electronic, with no zero-point energy unless they say so. Against 9 binding energies of H, O and small molecules on Ru, Rh and Ir, derived from measurements, the mean absolute error was 0.33 eV (29% of the mean size) in rev-vdW-DF2, 0.49 (43%) in r²SCAN+rVV10, 0.33 (29%) in optB88-vdW and 0.29 (25%) in RPBE. In rev-vdW-DF2, all of them were too strong. RPBE's error is mostly that of NH₃ and two alkanes, which it binds too weakly or not at all. In rev-vdW-DF2, 7 differences between them of over 0.2 eV (0.61 on average) were 25% off, and 100% had the right sign. So rev-vdW-DF2 missed our pass mark (0.2 eV and 25%, with differences under 50% off and 85% right in sign). Trends between faces are barely tested. No measured case had a halogen, a precursor or a large ligand, or was on Mo or a compound. In all 26 whole reactions that were checked against tabulated enthalpies (of metal halides, carbonyls and RuO₄), all four methods put the way from the gaseous precursor to the film too far uphill, by a mean 1.6 to 1.9 eV a molecule (47% to 57% of the mean size). Their spread doesn't show this error, and how it's shared among the steps is unknown."], "members": [{"member": "HfN(100)", "rev-vdW-DF2": 0.28, "r²SCAN+rVV10": 0.14, "optB88-vdW": 0.16, "RPBE": -0.15}, {"member": "HfSi(210)", "rev-vdW-DF2": -0.28, "r²SCAN+rVV10": -0.16, "optB88-vdW": -0.29, "RPBE": -0.43}], "agreement": {"margin": 0.05, "all methods but RPBE": {"on_each_member's_sign": {"agree": 2, "disagree": 0}, "on_each_pair's_order": {"agree": 1, "disagree": 0}}, "all methods": {"on_each_member's_sign": {"agree": 1, "disagree": 1}, "on_each_pair's_order": {"agree": 1, "disagree": 0}}, "r²SCAN+rVV10 against rev-vdW-DF2": {"on_each_member's_sign": {"agree": 2, "disagree": 0}, "on_each_pair's_order": {"agree": 1, "disagree": 0}, "mean_difference": -0.01, "mean_absolute_difference_as_percent_of_the_mean_size": 46.4, "mean_absolute_difference_in_changes_between_members_as_percent_of_their_mean_size": 46.4}, "optB88-vdW against rev-vdW-DF2": {"on_each_member's_sign": {"agree": 2, "disagree": 0}, "on_each_pair's_order": {"agree": 1, "disagree": 0}, "mean_difference": -0.065, "mean_absolute_difference_as_percent_of_the_mean_size": 23.2, "mean_absolute_difference_in_changes_between_members_as_percent_of_their_mean_size": 19.6}, "RPBE against rev-vdW-DF2": {"on_each_member's_sign": {"agree": 1, "disagree": 1}, "on_each_pair's_order": {"agree": 1, "disagree": 0}, "mean_difference": -0.29, "mean_absolute_difference_as_percent_of_the_mean_size": 103.6, "mean_absolute_difference_in_changes_between_members_as_percent_of_their_mean_size": 50.0}}}, {"quantity": "the barrier, as the rise from the reactants to the highest of them, the top and the products, in eV", "methods_and_checks": ["Plane-wave PAW DFT. rev-vdW-DF2 made the structures and vibrations, from starts that learned potentials proposed, and r²SCAN+rVV10, optB88-vdW and RPBE are single points on those structures. optB88-vdW is close kin to rev-vdW-DF2, so their agreement shows little, and RPBE has no dispersion, so it binds large fragments too weakly. A star marks what is adsorbed. Each fragment is alone in its cell on a clean face, where a film that grows is crowded and rough. Energies are electronic, with no zero-point energy unless they say so. Against 15 barriers of small molecules on Ru, Rh, Ir and NiAl, derived from measurements (three are those of functionals that match molecular beams, one of them RPBE), the mean absolute error was 0.41 eV (46% of the mean size) in rev-vdW-DF2, 0.50 (55%) in r²SCAN+rVV10, 0.35 (39%) in optB88-vdW and 0.16 (18%) in RPBE. On average rev-vdW-DF2 put the 7 from the gas 0.56 eV (77%) too low, the 5 splittings on the surface 0.29 eV (31%) too low and the 3 recombinations 0.28 eV (22%) too high. In rev-vdW-DF2, 29 differences between them of over 0.2 eV (0.87 on average) were 58% off, and 86% had the right sign. So rev-vdW-DF2 missed our pass mark (0.2 eV and 25%, with differences under 50% off and 85% right in sign). RPBE met it. Trends between faces are barely tested. No measured case had a halogen, a precursor or a large ligand, or was on Mo or a silicide. In all 26 whole reactions that were checked against tabulated enthalpies (of metal halides, carbonyls and RuO₄), all four methods put the way from the gaseous precursor to the film too far uphill, by a mean 1.6 to 1.9 eV a molecule (47% to 57% of the mean size). Their spread doesn't show this error, and how it's shared among the steps is unknown."], "members": [{"member": "HfN(100)", "note": "The reactants are still whole on both sides of this saddle, so it only changes how they're bound. ", "rev-vdW-DF2": 1.04, "r²SCAN+rVV10": 1.11, "optB88-vdW": 1.02, "RPBE": 0.74}, {"member": "HfSi(210)", "rev-vdW-DF2": 0.64, "r²SCAN+rVV10": 0.72, "optB88-vdW": 0.59, "RPBE": 0.59}], "agreement": {"margin": 0.05, "all methods but RPBE": {"on_each_member's_sign": {"agree": 2, "disagree": 0}, "on_each_pair's_order": {"agree": 1, "disagree": 0}}, "all methods": {"on_each_member's_sign": {"agree": 2, "disagree": 0}, "on_each_pair's_order": {"agree": 1, "disagree": 0}}, "r²SCAN+rVV10 against rev-vdW-DF2": {"on_each_member's_sign": {"agree": 2, "disagree": 0}, "on_each_pair's_order": {"agree": 1, "disagree": 0}, "mean_difference": 0.075, "mean_absolute_difference_as_percent_of_the_mean_size": 8.9, "mean_absolute_difference_in_changes_between_members_as_percent_of_their_mean_size": 2.5}, "optB88-vdW against rev-vdW-DF2": {"on_each_member's_sign": {"agree": 2, "disagree": 0}, "on_each_pair's_order": {"agree": 1, "disagree": 0}, "mean_difference": -0.035, "mean_absolute_difference_as_percent_of_the_mean_size": 4.2, "mean_absolute_difference_in_changes_between_members_as_percent_of_their_mean_size": 7.5}, "RPBE against rev-vdW-DF2": {"on_each_member's_sign": {"agree": 2, "disagree": 0}, "on_each_pair's_order": {"agree": 1, "disagree": 0}, "mean_difference": -0.175, "mean_absolute_difference_as_percent_of_the_mean_size": 20.8, "mean_absolute_difference_in_changes_between_members_as_percent_of_their_mean_size": 62.5}}}]}